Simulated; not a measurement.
{"what": "Modifying a surface, as before an etch: added F, on bare Si(100), with buckled dimers (p(2×2))", "coverage": "4 F atoms in the cell, which is 3.4 per nm², or 1/2 for each (1×1) cell of the unreconstructed face", "series": "The coverage changes, through 2, 4, 6, 8, 10, 12, 16 and 20 in the cell.", "method": "Plane-wave PAW DFT in our DFT code, with a smooth cutoff centred on 570 eV, a Γ-centred 3×3 mesh, a dipole correction, and Gaussian smearing of 0.02 eV, extrapolated to zero. Slabs and gases were relaxed in r²SCAN+rVV10. RPBE, rev-vdW-DF2 and HSE06 are single points on the r²SCAN+rVV10 structures and lattice, and of those only rev-vdW-DF2 has dispersion. The cell keeps the untreated lattice, so a modified layer can be strained. Energies have no zero-point, thermal or spin–orbit terms, and none is a barrier. Each slab's energy had a search for lower electronic states, spin-polarised ones included (a lighter one in HSE06). Each gas is the lowest of a few shapes, in each functional's own lowest spin, which needn't be the measured ground state.", "starting_surface": "H₁₆Si₅₆, over 118.2 Å². The slab was cut from the bulk crystal, with 7 atomic layers and an H-capped back. The lowest 2 layers and their H are held. The p(2×2) buckling stands in for the real face's closely related c(4×2).", "search": "Basin hopping with short anneals, on the learned potentials PET-MAD-XS and PET-MAD-S (1.6), which have no spin, tried 5,280 structures, with the added atoms on the surface, in its bonds and beneath it. The lowest structures on like materials and with other added elements were also tried here, first on a learned potential. The surface's own atoms could move, but none was added or lost. A structure didn't count if a molecule had come off, if two like added atoms had bonded, if one lay among the held atoms, or if it stood over 6 Å above the starting top. DFT calculated 16 of them and relaxed 6, with PET-MAD-S choosing the optimiser's steps. The lowest in this cell needn't be the real surface's form, nor one that it can reach.", "known_errors": "This kind's check against measurements passed for structures, and missed for energies and levels. In r²SCAN+rVV10, 25 bond lengths of adatoms on metals, Si and Ge were off by a mean 1.3% (0.03 Å), and the commonest site was right in all 30 layers, though for I on Ni(100) the lowest structure was a rebuilt one, and not the measured overlayer. It overbound H, O, Cl and I on metals by a mean 12% of the bond to the free atom (0.41 eV in 14 cases, against a mark of 8%), and by 28% in the four with a halogen. On those 14, rev-vdW-DF2 erred by 12% and RPBE by 5%. They take the lowest calculated coverage, which can be below the measured one. In r²SCAN+rVV10, eight changes of a work function, ionisation energy or electron affinity were off by a mean 38% (0.51 eV, against a mark of 25%), and 11 of 12 measured signs were right. The largest error was 87% (2.6 eV), for O on diamond, where the search found a rebuilt layer that the real surface needn't have. No binding energy was checked on a semiconductor. Against nine measured enthalpies of reactions among main-group gases, the bare electronic energies were off by a mean 2% (0.16 eV) in r²SCAN+rVV10, 8% in RPBE, 5% in rev-vdW-DF2 and 2% in HSE06. Against four of tungsten's fluorides, which also lack spin–orbit coupling, r²SCAN+rVV10 overbound by a mean 7% (0.9 eV). Removal energies haven't been checked against measurements, and aren't etch rates. They can jump by several eV between coverages, with how well the hole heals. Of about 1,600 whose remaining atoms another calculation also reached, a fifth were over 10% lower with the rest in its lowest known form. RPBE's removal energies can be far below the others'. In one test each on Si, TiN and HfO₂, relaxing the slabs in RPBE at its own volume raised them by 1, 5 and 19% (up to 0.65 eV), which closed under a fifth of that difference. A second search, twice as hard and from another seed, ended over 0.05 eV a cell above or below the first in 3 of 78 plain overlayers, and in 33 of 76 rebuilt layers. Those 33 differed by a median 3% of the mean reaction energy (0.04 eV), and four by over 10%. On the same structures and one k-point, VASP differed from our DFT code by a mean 0.7% in both 173 reaction energies (0.01 eV) and 100 removal energies (0.03 eV).", "lowest_structure_in_r²SCAN+rVV10": "The added atoms lie on the surface, and break none of its back bonds.", "reaction_energies_eV (negative is downhill)": [{"reaction": "1/2 F₂(g) → F(surface)", "mean_from_the_starting_surface": {"r²SCAN+rVV10": -4.87, "RPBE": -4.38, "rev-vdW-DF2": -4.59, "HSE06": -4.78}, "methods_on_its_sign": "they agree", "mean_from_2_to_4_in_the_cell": {"r²SCAN+rVV10": -4.88, "RPBE": -4.39, "rev-vdW-DF2": -4.6, "HSE06": -4.79}}, {"reaction": "F(g) → F(surface)", "mean_from_the_starting_surface": {"r²SCAN+rVV10": -5.73, "RPBE": -5.36, "rev-vdW-DF2": -5.77, "HSE06": -5.55}, "methods_on_its_sign": "they agree"}, {"reaction": "HF(g) → F(surface) + 1/2 H₂(g)", "mean_from_the_starting_surface": {"r²SCAN+rVV10": -2.06, "RPBE": -1.68, "rev-vdW-DF2": -1.88, "HSE06": -1.87}, "methods_on_its_sign": "they agree"}], "taking_off_an_atom": {"about": "The energy to take one atom of the surface into the gas, alone or with ligands from within 5 Å. PET-MAD-S ranked up to 12 unlike atoms that have enough within that reach, mostly with only their own and the nearest others, and DFT relaxed what the easiest of those left behind. That had no further search, so each value is an upper bound on its reaction's energy in this cell. A lone atom was taken from a modified site. Bonds and moves are net changes, since a like atom can drop into the hole. Only these products were tried.", "from_this_surface": [{"leaves_as": "SiF(g)", "its_unpaired_electrons_in_r²SCAN+rVV10": 1, "energy_eV": {"r²SCAN+rVV10": 5.82, "RPBE": 4.96, "rev-vdW-DF2": 5.3, "HSE06": 5.71}, "methods_on_the_sign": "they agree", "bonds_cut": {"Si–Si": 3, "Si–F": 1}, "its_ligands": "It had none of its 1 ligand, and took 1 from other atoms.", "atoms_tried": 9, "largest_move_of_the_rest_Å": 0.53}, {"leaves_as": "SiF₂(g)", "its_unpaired_electrons_in_r²SCAN+rVV10": 0, "energy_eV": {"r²SCAN+rVV10": 4.81, "RPBE": 3.75, "rev-vdW-DF2": 4.08, "HSE06": 4.66}, "methods_on_the_sign": "they agree", "bonds_cut": {"Si–Si": 3, "Si–F": 1}, "its_ligands": "It had 1 of its 2 ligands, and took 1 from other atoms.", "atoms_tried": 9, "largest_move_of_the_rest_Å": 0.82}, {"leaves_as": "SiF₄(g)", "its_unpaired_electrons_in_r²SCAN+rVV10": 0, "energy_eV": {"r²SCAN+rVV10": 4.25, "RPBE": 3.47, "rev-vdW-DF2": 3.83, "HSE06": 4.26}, "methods_on_the_sign": "they agree", "bonds_cut": {"Si–Si": 3, "Si–F": 3}, "its_ligands": "It had 1 of its 4 ligands, and took 3 from other atoms.", "atoms_tried": 1, "largest_move_of_the_rest_Å": 0.94}], "from_the_starting_surface": [{"leaves_as": "Si(g)", "its_unpaired_electrons_in_r²SCAN+rVV10": 2, "energy_eV": {"r²SCAN+rVV10": 6.2, "RPBE": 5.56, "rev-vdW-DF2": 5.83, "HSE06": 6.2}, "methods_on_the_sign": "they agree", "bonds_cut": {"Si–Si": 3}, "atoms_tried": 4, "largest_move_of_the_rest_Å": 0.83}]}, "the_modified_layer": {"about": "All in r²SCAN+rVV10, as means over each group. For the surface's own atoms, two numbers are the values before and after the modification. Bonds are judged by distance. A back bond joins two of the starting surface's atoms, other than H and terminal groups, and counts as broken once it's 25% longer or another atom has gone into it. ICOHP (more negative for a stronger covalent bond, and not a bond energy) and the bond order ICOBI come from our DFT code's own, still provisional projection, and compare only between bonds of the same elements. Bader's charges are left out where their basins are in doubt. Löwdin's depend on the projection, and show only trends.", "added_atoms": [{"atoms": "4 F, bonded to 1 Si", "height_over_those_Å": 1.51, "Bader_charge_e": -0.88, "Löwdin_charge_e": -0.47, "F–Si": {"length_Å": 1.606, "ICOHP_eV": -8.07, "ICOBI": 0.66}}], "lowest_and_highest_added_atom_over_the_starting_top_Å": [1.21, 1.22], "mean_distance_to_the_nearest_like_added_atom_Å": {"F": 3.52}, "the_surface's_atoms": [{"atoms": "4 Si, bonded to 1 F of the added atoms", "rise_Å": 0.07, "Bader_charge_e": [-0.01, 0.87], "change_of_Löwdin_charge_e": 0.62, "back_bonds_an_atom": {"before": 3.0, "kept": 3.0}, "kept_back_bonds": {"to": "Si", "length_Å": [2.352, 2.376], "ICOHP_eV": [-5.59, -5.48], "ICOBI": [1.001, 0.876]}}], "broken_back_bonds_in_the_cell": 0}, "levels_eV": {"about": "The edges are the highest filled and lowest empty levels on the mesh, from the vacuum over the top face. The whole slab's are often states of its untreated back. They are a thin slab's, which may be surface states, and aren't the bulk's ionisation energy or electron affinity.", "edges": {"r²SCAN+rVV10": {"before": {"whole_slab": [-5.34, -4.99]}, "after": {"whole_slab": [-5.91, -5.22]}}, "HSE06": {"before": {"whole_slab": [-5.5, -4.79]}, "after": {"whole_slab": [-6.13, -5.08]}}}, "rise_of_the_vacuum_level_over_the_held_atoms'_potential": {"r²SCAN+rVV10": 0.59, "RPBE": 0.59, "rev-vdW-DF2": 0.62, "HSE06": 0.66}}, "other_structures": {"others_that_r²SCAN+rVV10_relaxed_to_within_0.01_to_0.2_eV_a_cell": 2}, "structure": {"about": "Relaxed in r²SCAN+rVV10, in Cartesian Å, and without its 48 deepest atoms.", "cell": [[10.872, 0.0, 0.0], [0.0, 10.872, 0.0], [0.0, 0.0, 29.0]], "added": ["F 5.34 8.26 12.44", "F 5.53 2.61 12.44", "F 2.83 10.73 12.44", "F 8.04 0.14 12.44"], "others": ["Si 8.56 4.99 11.20", "Si 2.31 5.88 11.20", "Si 3.25 10.35 10.93", "Si 7.62 0.52 10.93", "Si 4.94 8.62 10.93", "Si 5.93 2.25 10.93", "Si 10.17 3.47 10.50", "Si 0.71 7.40 10.50", "Si 9.50 6.64 9.78", "Si 1.37 4.23 9.78", "Si 6.91 4.04 9.76", "Si 3.96 6.83 9.76", "Si 4.13 1.30 9.73", "Si 6.74 9.57 9.73", "Si 1.44 9.47 9.71", "Si 9.43 1.40 9.71", "Si 5.44 5.44 8.51", "Si 2.71 2.74 8.49", "Si 8.17 8.14 8.49", "Si 0.00 0.00 8.46", "Si 5.44 10.87 8.25", "Si 10.87 5.44 8.25", "Si 2.76 8.15 8.24", "Si 8.11 2.72 8.24"]}, "second_search": {"method": "A random sample of series was searched again, twice as hard and from another seed, with the same DFT. The rest of this record is the first search's.", "lowest_structure_in_r²SCAN+rVV10": "The added atoms lie on the surface, and break none of its back bonds.", "mean_energy_of 1/2 F₂(g) → F(surface), eV": {"r²SCAN+rVV10": -4.87, "RPBE": -4.38, "rev-vdW-DF2": -4.59}, "rise_of_the_vacuum_level_eV": {"r²SCAN+rVV10": 0.59, "RPBE": 0.59, "rev-vdW-DF2": 0.62}}, "run_times": ["r²SCAN+rVV10 relaxation of the starting surface in our DFT code, with other functionals' single points (72 atoms): 426 s on 16 vCPUs (AMD EPYC).", "r²SCAN+rVV10 relaxations of a gas in our DFT code, with other functionals' single points, 8 runs (1 to 5 atoms): 29 to 1,851 s each on 8 vCPUs (AMD EPYC).", "r²SCAN+rVV10 relaxations with the treatment undone, in our DFT code (72 atoms): 396 s on 16 vCPUs (AMD EPYC).", "r²SCAN+rVV10 relaxations of the surfaces that products leave behind, in our DFT code, with other functionals' single points, 3 runs (71 to 74 atoms): 1,084 to 5,875 s each on 16 vCPUs (AMD EPYC, Intel Xeon).", "HSE06 single points in our DFT code, from r²SCAN+rVV10's states, 2 runs (71 atoms): 52 to 77 s each on one H200.", "basin hopping on the learned potentials PET-MAD-XS and PET-MAD-S (1.6), 4 runs (76 atoms): 561 to 1,243 s each on 16 vCPUs (AMD EPYC).", "r²SCAN+rVV10 relaxations of a coverage's candidates in our DFT code, with other functionals' single points, 2 runs (76 atoms): 1,590 to 1,927 s each on 16 vCPUs (AMD EPYC).", "relaxations with a learned potential, and not DFT, 2 runs (76 atoms): 1 s each on one shared H100.", "HSE06 single points in our DFT code, from r²SCAN+rVV10's states (74 atoms): 35 s on one H100."]}